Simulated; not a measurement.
{"formula": "CrPdAu6", "space_group": "P4/mmm", "property": "orbital make-up of the electronic states", "method": {"name": "r²SCAN, with Löwdin's projections of the states", "program": "our DFT code", "known_error": "In our tests on 61 crystals, our DFT code and VASP agreed within 0.05 eV on a centre and 1 point on a share nine times in ten, but another choice of orbitals often changes a share by 10 to 60% of itself, and typically moves a centre by 0.1 eV, or by 0.3 for an early metal's d and 0.7 for a metal's p."}, "notes": ["Our DFT code projects the states on free atoms' orbitals, made orthogonal by Löwdin's method, and our own script averages over energy, so counts and shares are approximate.", "A shell's centre is the mean energy of the middle 80% of its filled states, over all its element's atoms, and its marks are the means around their 10% and 90% points. Its count includes its share of the bonds, so a formally empty shell has one too.", "Energies are from the Fermi level, and states are counted down to −12 eV, or −17 for Cr 3d. A shell may have gaps between its marks, so its centre is a mean and needn't be a level. Weight in a distant band can pull a mark far out, and the centre too.", "Densities of states are of both spins, and are converged to about 5%, except beside narrow peaks and in dips. Those at the Fermi level are averaged over about 0.1 eV, so beside a steep edge they take in its tail.", "These states are calculated without spin–orbit coupling, which would split Au 5d.", "The remaining notes are on the crystal's structure and ground state.", "r²SCAN puts the magnetic metals Cr, Fe and Co too low in energy beside many of their compounds, so one that has been made can seem unstable, most of all where that element is among its competing phases.", "r²SCAN can give a metal moments that are too large, or that the real one lacks, and can choose the wrong order."], "caution": "Some of these results are doubtful; see the notes after them.", "structure": {"cell": {"a": 4.082, "c": 8.143}, "sites": [["Cr", "1a", 0, 0, 0], ["Pd", "1b", 0, 0, 0.5], ["Au", "1c", 0.5, 0.5, 0], ["Au", "1d", 0.5, 0.5, 0.5], ["Au", "4i", 0, 0.5, 0.2496]], "relaxed_in": "r²SCAN", "starting_structure": "a calculated one from the Alexandria database"}, "values": {"filled_shells": {"Cr 3d": {"electrons_per_atom": 4.9, "centre_eV": -1.57, "lower_mark_eV": -4.8, "upper_mark_eV": -0.6}, "Pd 4d": {"electrons_per_atom": 9.5, "centre_eV": -2.07, "lower_mark_eV": -4.9, "upper_mark_eV": -1.0}, "Au 5d": {"electrons_per_atom": 9.7, "centre_eV": -4.35, "lower_mark_eV": -6.2, "upper_mark_eV": -2.1}}, "states_at_the_fermi_level_per_eV_per_atom": 0.33, "mean_states_per_eV_per_atom_in_ranges_from_the_fermi_level": {"−1.5 to 0 eV": 1.01, "−0.3 to 0 eV": 0.4, "0 to 0.3 eV": 0.29, "0 to 1.5 eV": 0.31}, "shares_at_the_fermi_level_percent": {"Au 5d": 25, "Cr 3d": 13, "Pd 4d": 8, "the rest": 54}, "states_at_the_fermi_level_per_eV_per_atom_of_its_element": {"Cr 3d": 0.34, "Pd 4d": 0.2, "Au 5d": 0.11}}, "ground_state": {"method": "r²SCAN", "program": "our DFT code", "energy_above_hull_meV_per_atom": 14, "magnetic_order": "antiferromagnetic"}, "notes_on_the_results": {"notes": ["Within 1.5 eV of the Fermi level the density of states, per eV and atom and averaged over about 0.1 eV, is highest (2.17) at −1.35 eV. It stays above half of that from −1.63 to −1.02 eV, which reaches beyond those 1.5 eV. Within 1.5 eV of the Fermi level it is lowest (0.27) at +0.70 eV.", "The rest of the states lies in shells that aren't named, such as most elements' outer s, or in no orbital, as between the atoms. At the Fermi level it is so large that the named shells are a poor description. Most metals' empty p shells aren't projected on, so their neighbours' counts and shares take in part of that weight."]}, "run_times": {"this_property": ["Our DFT code, r²SCAN single point with density of states (16 atoms, 7×7×7 k-mesh, 12×12×12 k-mesh for the density of states, spin-polarised): 2.0 min on 16 vCPUs (AMD EPYC)."]}}